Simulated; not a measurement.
{"formula": "Tm2Ru2O7", "space_group": "Fd-3m", "property": "refractive index and optical absorption", "method": {"name": "r²SCAN by independent particles, moved to HSE06's gap, without excitons, local fields, phonons or spin–orbit coupling", "program": "our DFT code", "known_error": "We have no test on magnets or with 4f electrons held in the core, and in our tests on 54 other crystals with direct gaps over 1.2 eV, it missed the refractive index measured below the gap by 3% on average."}, "notes": ["The onsets share the error of HSE06's gap. In our one test on a magnet of a 4d or 5d metal HSE06's gap was about 2 eV wider than the measured one, and in 44 magnetic insulators of 3d metals it missed by 0.7 eV on average.", "The remaining notes are on the crystal's structure and ground state.", "Tm is calculated as trivalent, with its 4f electrons held in the core, so their moment and levels are left out. Its PAW file is pslibrary's, regenerated with an added f projector that was set by agreement with VASP.", "Tm's empty 4f level may really lie below the conduction band, and narrow the gap.", "r²SCAN can choose the wrong magnetic order, or give one to a crystal that really has none."], "caution": "Some of these results are doubtful; see the notes after them.", "values": {"refractive_index_at_long_wavelengths": 2.56, "electronic_permittivity": 6.55, "refractive_index_at_589_nm": 2.84, "abbe_number": null, "onset_of_direct_absorption_at_1_per_μm_eV": 1.85, "onset_above_band_gap_eV": 0.29, "onset_of_direct_absorption_at_10_per_μm_eV": 2.05, "direct_absorption_at_589_nm_per_μm": 9.4, "efficiency_of_an_ideal_solar_cell_0.5_μm_thick_by_direct_absorption_percent": 21.4}, "structure": {"origin_choice": 2, "cell": {"a": 10.048}, "sites": [["Tm", "16c", 0, 0, 0], ["Ru", "16d", 0.5, 0.5, 0.5], ["O", "8a", 0.125, 0.125, 0.125], ["O", "48f", 0.4109, 0.125, 0.125]], "relaxed_in": "r²SCAN", "starting_structure": "a calculated one from the Materials Project"}, "ground_state": {"method": "r²SCAN", "program": "our DFT code", "energy_above_hull_meV_per_atom": 0, "magnetic_order_without_4f_moments": "antiferromagnetic", "kind_of_order_is_decided_in_this_method": false}, "notes_on_the_results": {"notes": ["Every transition is moved up by 1.44 eV, which makes the least direct gap 1.76 eV, as in HSE06. The band gap in HSE06 is 1.56 eV, and without phonons nothing is absorbed between the two.", "The transition across r²SCAN's least direct gap is forbidden or nearly so: its Kane energy 2|p|²/m is under 0.01 eV. The first transition at that point whose mean Kane energy is 1 eV or more lies 2.97 eV higher.", "Some polarisation reaches 1 per μm at 1.83 eV, and at 2.12 eV all of them do, a spread of 0.29 eV.", "Up to 9 eV, the mean ε₂, smoothed, has 5 peaks, of which the lowest in energy and the most prominent are 2.5 at 2.2 eV, 4.4 at 3.5 eV, 6.1 at 4.8 eV and 5.5 at 7.1 eV.", "Light of 589 nm lies above the direct gap, so the index there is the real part of a complex one, which we haven't tested and which can change fast with the wavelength. The mean index doesn't rise from 656 nm to 486, where it is 2.97 and 2.72, so it has no Abbe number.", "Sunlight (AM1.5G) offers 26.9 mA/cm² above the band gap of 1.56 eV, of which a film 500 nm thick on a mirror, with no reflection at its front, absorbs 18.6 by direct transitions. With only the radiative loss of a perfect absorber with that gap, a film's efficiency would be 21.4%. That is as uncertain as the absorption near the edge.", "The shift exceeds the gap that it corrects, so the strength of the absorption near the edge is uncertain. Where that absorption is strong, the index is uncertain too, even at long wavelengths. In a magnet one shift for all transitions is crude, and those within an ion's own shell, which colour many such crystals, are missing. Its magnetic order, with its orbitals, has less symmetry than the given structure, and so adds to any difference between polarisations. Domains, or warmth, would average that part out. The 4f electrons of Tm are held in the core, so every transition from or to them is missing, and the real crystal can absorb light below these onsets.", "The order of its spins splits polarisations that the given structure makes alike, so the spread of the onsets is unsure, and the birefringence may owe something to that order.", "HSE06 can hold up moments and open a false gap in a compound of a 4d or 5d metal that is really a metal, as many ruthenates and molybdates are.", "The remaining notes are on the crystal's structure and ground state.", "The magnetic order is undecided, since the states that were compared may fill their orbitals differently.", "In its magnetic order, a distortion shifts atoms by up to 0.02 Å, which is averaged out in the structure that is given.", "Without a U, the gap in r²SCAN of a compound with moments on an open d shell can be several times too narrow.", "The ground state leaves out spin–orbit coupling, which is strong on Ru, and can change or remove the moments, and with them the order and any gap."]}, "run_times": {"this_property": ["Our DFT code, HSE06 single point with band energies (44 atoms, 18 k-points, bands at 4 k-points, spin-polarised): 9.9 min on 32 vCPUs (AMD EPYC).", "Our DFT code, r²SCAN single point with independent-particle optics, 2 runs (44 atoms, 72 k-points, spin-polarised): 2.3 min (1 k-point for the optics, 130 empty bands) and 48 min (196 empty bands) on 16 vCPUs (AMD EPYC).", "Together these used 19 vCPU-hours."]}}